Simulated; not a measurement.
{"formula": "BaBi2Ta2O9", "space_group": "I4/mmm", "property": "effective masses", "method": {"name": "r²SCAN without spin–orbit coupling or phonons, as the bare bands' conductivity masses, averaged over each edge's carriers at 300 K", "program": "The DFT code and BoltzTraP2 26.3.1", "known_error": "Without spin–orbit coupling, masses in compounds of Tl, Pb, Bi, Po or At can be far off, and in our tests on two lead chalcogenides were about four times the measured ones or more."}, "notes": ["A carrier's mass is the harmonic mean over directions.", "The distance to the next band is the least at one k-point, among the states within 0.1 eV of the edge.", "Spin–orbit coupling on its heavy atoms can change the masses markedly.", "Coordinates of k are in the reciprocal axes of the conventional cell.", "The remaining notes are on the crystal's structure and ground state.", "A real form can lie above another if it is made at high pressure or temperature. DFT can also misrank two forms, as r²SCAN puts rutile above anatase, and hcp Co above bcc.", "With spin–orbit coupling a gap in r²SCAN is usually too narrow, so it needn't be nearer the real one than the gap without."], "caution": "Some of these results are doubtful; see the notes after them.", "structure": {"cell": {"a": 3.936, "c": 24.773}, "sites": [["Ba", "2a", 0, 0, 0], ["Bi", "4e", 0, 0, 0.2013], ["Ta", "4e", 0, 0, 0.411], ["O", "2b", 0, 0, 0.5], ["O", "4d", 0, 0.5, 0.25], ["O", "4e", 0, 0, 0.3357], ["O", "8g", 0, 0.5, 0.0816]], "relaxed_in": "r²SCAN", "starting_structure": "a calculated one from the Materials Project"}, "values": {"electron_mass_mₑ": 0.5, "electron_masses_by_direction_mₑ": {"in the ab plane": 0.33, "along c": 14}, "electron_density_of_states_mass_mₑ": 1.4, "effective_density_of_conduction_states_at_300_K_per_cm3": 4e+19, "conduction_bottom_at": "zone-boundary point k = (0, 0, 1)", "distance_to_the_next_conduction_band_eV": 0.0, "hole_mass_mₑ": 2.8, "hole_masses_by_direction_mₑ": {"in the ab plane": 1.9, "along c": 40}, "hole_density_of_states_mass_mₑ": 4.4, "effective_density_of_valence_states_at_300_K_per_cm3": 2.3e+20, "valence_top_at": "zone-boundary point k = (0.5, 0.5, 0)", "distance_to_the_next_valence_band_eV": 0.0}, "ground_state": {"method": "r²SCAN", "program": "dft", "energy_above_hull_meV_per_atom": 17, "magnetic_order": "none"}, "notes_on_the_results": {"notes": ["HSE06 puts the conduction bottom at Γ, so the electrons' masses may differ from these.", "The remaining notes are on the crystal's structure and ground state.", "The crystal lies 17 meV per atom above another structure of this formula, one built by analogy with a form of BaBi₂Nb₂O₉, in space group Cmc2_1.", "Without spin–orbit coupling, a wide gap in r²SCAN of an oxide of Bi is typically within about 10% of the measured edge of absorption."]}, "run_times": {"this_property": ["r²SCAN single point with band energies, 2 runs (14 atoms, 49 k-points): 4 s (bands at 1 k-point) and 7 s (bands at 35 k-points) on 4 vCPUs (AMD EPYC).", "r²SCAN single point with band energies, 5 runs (14 atoms, 49 k-points): from 5 s (bands at 126 k-points) to 21 s (bands at 320 k-points) on 16 vCPUs, summing to 58 s.", "BoltzTraP2, band interpolation and Boltzmann transport (14 atoms, 8 bands, 406 irreducible k-points): 15 s on 4 vCPUs (AMD EPYC).", "Together these used 17 vCPU-minutes."]}}